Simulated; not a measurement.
{"formula": "CaIr3Sn7", "space_group": "R-3c", "property": "plasma frequency and Fermi velocity", "method": {"name": "r²SCAN", "program": "The DFT code and BoltzTraP2 26.3.1", "known_error": "In our tests on 28 metals, its plasma frequencies missed the measured ones by 13% in the median and were mostly too high, most of all in the magnets Fe and FeSn, at 1.7 and 2.6 times the measured."}, "notes": ["BoltzTraP2 interpolated the bands from 3009 irreducible k-points. The sums over the Fermi surface are at 300 K, without spin–orbit coupling. The plasma frequency is Drude's, unscreened. All electrons are taken to have one mean free path λ, which isn't calculated. Correlations that make electrons heavier are left out.", "The remaining notes are on the crystal's structure and ground state.", "r²SCAN puts grey tin, the reference for Sn, about 0.1 eV per atom too far below white tin, the metal (against the real difference in Mehl et al., arXiv:2010.07168). So a metal's formation energy can be about 0.1 eV too high for each Sn atom, as our fit to measured intermetallics also finds, with a wide scatter. That changes its energy above the hull only where elemental Sn is a competing phase."], "values": {"plasma_frequency_eV": 2.7, "rms_fermi_velocity_1e5_m_per_s": 5.17, "resistivity_times_mean_free_path_1e-16_ohm_m2": 36.5, "lowest_plasma_frequency_eV": 1.78, "highest_plasma_frequency_eV": 3.06, "resistivity_times_mean_free_path_along_best_axis_1e-16_ohm_m2": 28.8, "resistivity_times_mean_free_path_along_worst_axis_1e-16_ohm_m2": 77.8}, "structure": {"cell": {"a": 8.511, "c": 22.496}, "sites": [["Ca", "6b", 0, 0, 0], ["Ir", "18e", 0.3198, 0, 0.25], ["Sn", "6a", 0, 0, 0.25], ["Sn", "36f", 0.0168, 0.2182, 0.1363]], "relaxed_in": "r²SCAN", "starting_structure": "a guess, made by putting other elements into another crystal's structure, and relaxing or resizing it with learned potentials"}, "ground_state": {"method": "r²SCAN", "program": "dft", "energy_above_hull_meV_per_atom": 44, "magnetic_order": "none"}, "notes_on_the_results": {"notes": ["The plasma frequency is 3.06 eV in the ab plane and 1.78 along c, with a root mean square of 2.70. On their own k-mesh, these sums have 0.22 states per eV and atom at the Fermi level.", "The resistivity times λ is 28.8 × 10⁻¹⁶ Ω m² in the ab plane and 77.8 along c, with a harmonic mean of 36.5."]}, "run_times": {"this_property": ["r²SCAN single point with band energies, 15 runs (22 atoms, 100 k-points): from 22 s (bands at 28 k-points) to 3.0 min (bands at 752 k-points) on 16 vCPUs, summing to 29 min.", "BoltzTraP2, band interpolation and Boltzmann transport, 6 runs (22 atoms, 6 bands): from 4 s (55 irreducible k-points) to 98 s (3,009 irreducible k-points) on 4 vCPUs (Intel Xeon), summing to 2.1 min.", "Together these used 7.8 vCPU-hours."]}}